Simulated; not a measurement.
{"formula": "ThCoAs", "space_group": "P-3m1", "property": "relaxed structure and formation energy", "method": {"name": "r²SCAN", "program": "our DFT code", "known_error": "On magnetic metals in our tests, it missed measured formation enthalpies by 0.08 eV per atom and volumes by 2% on average. Its competing phases and elements may have used any of our builds. Put on one zero, their energies agreed within 0.13 meV per atom in nine of ten, but about one magnetic run in fifty ended in another state."}, "notes": ["A learned potential took the relaxation's first steps, and DFT finished it. No distortion of lower symmetry was looked for, except any that an order of spins or orbitals brings, so the crystal may be unstable against one.", "The values with spin–orbit coupling rest on a further run, with no atom moved and the spins started along c. All the others leave it out. In our tests on ThN and ThTe, the coupling raised the formation energy by 0.01 eV per atom in our DFT code, but by 0.06 and 0.03 in VASP.", "The hull is built from a list of measured and predicted phases of these elements, in the same method. Most of those were relaxed by a learned potential and then loosely by DFT, which in a few left the potential's cell as it was.", "In our tests the cohesive energies of 22 transition metals missed by 0.4 eV per atom on average, and a compound carries its elements' errors in proportion.", "In our tests the cohesive energies of Th to Cm missed by up to 1 eV per atom.", "The states at the Fermi level are averaged over about 0.1 eV.", "A label such as Th1 counts that element's sites, in the structure's order.", "r²SCAN puts the magnetic metals Cr, Fe and Co too low in energy beside many of their compounds, so one that has been made can seem unstable, most of all where that element is among its competing phases. In our tests, the formation energies of CoSb, Co₂P, Zr₂Co, HfCo₂, FeGe, FeSi and Cr₃Si lay about 0.1 to 0.2 eV per atom above measured ones, but those of Pt's alloys with Cr or Fe (CrPt₃, FePt, FePt₃ and Fe₃Pt) lay about as far below.", "Thorium has no stable isotope, so this crystal is radioactive."], "caution": "Some of these results are doubtful; see the notes after them.", "structure": {"cell": {"a": 4.08, "c": 8.075}, "sites": [["Th", "1a", 0, 0, 0], ["Th", "1b", 0, 0, 0.5], ["Co", "2d", "1/3", "2/3", 0.2363], ["As", "2d", "1/3", "2/3", 0.741]], "relaxed_in": "r²SCAN", "before_relaxation": {"source": "a calculated one from the Alexandria database", "space_group": "P-3m1", "cell": {"a": 4.12, "c": 7.951}, "sites": [["Th", "1a", 0, 0, 0], ["Th", "1b", 0, 0, 0.5], ["Co", "2d", "1/3", "2/3", 0.239], ["As", "2d", "1/3", "2/3", 0.7427]]}}, "values": {"formation_energy_eV_per_atom": -0.912, "energy_above_hull_meV_per_atom": 156, "cohesive_energy_eV_per_atom": 5.42, "band_gap_eV": 0.0, "states_at_fermi_level_per_eV_per_atom": 0.62, "unenhanced_sommerfeld_coefficient_mJ_per_K2_per_mol_of_atoms": 1.45, "density_g_per_cm3": 10.44, "volume_Å3_per_atom": 19.4, "magnetic_order": "antiferromagnetic", "kind_of_order_is_decided_in_this_method": false, "net_moment_μB_per_formula_unit": 0.0, "formation_energy_with_spin_orbit_eV_per_atom": -0.918, "band_gap_with_spin_orbit_eV": 0.0, "states_at_fermi_level_with_spin_orbit_per_eV_per_atom": 0.61, "dimensions_of_bonding": 3, "is_polar": false, "nearest_neighbours_Å": {"Co–As": 2.36, "Th–Co": 3.03, "Th–As": 3.06}, "neighbours": {"Th1": "6 Co at 3.03 Å and 6 As at 3.15 Å [ThAs₆ octahedron, angles 81 to 99°]", "Th2": "6 As at 3.06 Å and 6 Co at 3.18 Å [ThAs₆ octahedron, angles 84 to 96°]", "Co": "3 As at 2.36 Å and 6 Th (3 at 3.03 and 3 at 3.18 Å) [CoAs₃ trigonal plane]", "As": "3 Co at 2.36 Å and 6 Th (3 at 3.06 and 3 at 3.15 Å)"}, "lowest_mixture_of_other_formulas": [{"formula": "ThAs", "space_group": "Fm-3m", "share_of_atoms": 0.667, "formation_energy_eV_per_atom": -1.603, "structure_is_from": "the Materials Project"}, {"formula": "Co", "share_of_atoms": 0.333}], "energy_above_that_mixture_meV_per_atom": 156}, "notes_on_the_results": {"notes": ["Through its 6 As, each Th shares faces with 2 Th, edges with 6 Th and 6 Co, and corners with 12 Th (Th–As–Th 135°) and 6 Co. Through its 3 As, Co shares edges with 6 Th, and corners with 6 Th and 6 Co (Co–As–Co 119°).", "The formation energy is relative to fcc Th, ferromagnetic fcc Co (lower in r²SCAN than its usual form) and black As (not its usual form).", "Another structure of this formula, one from Alexandria in space group P6_3/mmc, lies 2 meV per atom above the crystal, which counts as a tie, and has nearly the same volume.", "The magnetic order is undecided, since the lowest states are too close to rank with confidence. Only some starts reach its moments, and DFT often gives such a metal moments that the real one lacks, so this one's may not be real."]}, "run_times": {"relaxation_and_ground_state": ["The learned potential PET-OMat, first guess at the structure, which DFT may not use (6 atoms): 11 s on 4 vCPUs (AMD EPYC).", "Our DFT code, r²SCAN single point, 12 runs: from 6 s (6 atoms, 375 k-points, light settings) to 52 s (12 atoms, 225 k-points, spin-polarised, light settings) on 4 vCPUs (Intel Xeon), summing to 4.0 min.", "Our DFT code, r²SCAN single point, 4 runs (12 atoms, spin-polarised, light settings): from 28 s to 51 s (both of those: 250 k-points) on 16 vCPUs (Intel Xeon), summing to 2.7 min.", "Our DFT code, r²SCAN relaxation, 2 runs (6 atoms, 405 k-points, 6 steps): 26 to 30 s each on 4 vCPUs (Intel Xeon).", "Our DFT code, r²SCAN relaxation, 3 runs: from 6 s (6 atoms, 972 k-points, 5 steps) to 57 s (12 atoms, 588 k-points, spin-polarised, 8 steps) on 16 vCPUs, summing to 83 s.", "Our DFT code, r²SCAN single point with band energies (12 atoms, 588 k-points, bands at 115 k-points, spin-polarised): 20 s on 16 vCPUs (AMD EPYC).", "Our DFT code, r²SCAN single point with density of states (12 atoms, 98 k-points, 784-point k-mesh for the density of states, spin-polarised): 10 s on 16 vCPUs (AMD EPYC).", "Our DFT code, r²SCAN+SOC single point with density of states (12 atoms, 98 k-points, 784-point k-mesh for the density of states): 30 s on 16 vCPUs (AMD EPYC).", "Together these used 1.7 vCPU-hours."]}}